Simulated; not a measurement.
{"formula": "NaIO4", "space_group": "I4_1/a", "property": "the electronic and static permittivities, Born charges and optical vibrations at Γ", "method": {"name": "the dielectric response, starting from the crystal as relaxed in HSE06+D3", "program": "our DFT code", "run_in": "HSE06+D3", "as_run": ["Our DFT code calculated the response to a field and the vibrations at Γ by perturbation theory in HSE06+D3, for the relaxed crystal. The force constants come from a coarser k-mesh than usual, and are corrected by the change that r²SCAN shows between the two."], "by_quantity": ["birefringence: HSE06+D3, of the electrons alone, at long wavelengths; in size", "refractive index: HSE06+D3, of the electrons alone, at long wavelengths"], "in_general": "Perturbation theory gives the electronic permittivity and, except in most magnets, the Born charges. Where it can't take the ground state's functional, another stands in. Harmonic vibrations give the ions' part. Against measurements, r²SCAN's electronic permittivity was typically 5% off (HSE06's 2%), at worst 31% high or 66% low, and the top frequency 3%. Across 120 crystals, r²SCAN's static permittivity was typically 4% off below 20, and 21% above. Our DFT code gives the electrons' response and force constants. A repeat uses VASP. Our own scripts take slopes where runs give only forces or Berry phases, impose symmetry and sum rules, find the modes, and apply Gonze and Lee's formulas."}, "notes": ["Our DFT code calculated the response to a field and the vibrations at Γ by perturbation theory in HSE06+D3, for the relaxed crystal. The force constants come from a coarser k-mesh than usual, and are corrected by the change that r²SCAN shows between the two."], "values": {"electronic_permittivity": 2.85, "static_permittivity": 7.9, "refractive_index": 1.689, "birefringence": 0.041, "lowest_optical_vibration_at_Γ_in_cm⁻¹": 98, "highest_vibration_at_Γ_without_the_longitudinal_shift_in_cm⁻¹": 882, "highest_vibration_at_Γ_with_the_longitudinal_shift_in_cm⁻¹": 906}, "structure": {"origin_choice": 2, "cell": {"a": 5.267, "c": 11.674}, "sites": [["Na", "4a", 0, 0.25, 0.125], ["I", "4b", 0, 0.25, 0.625], ["O", "16f", 0.1539, 0.0143, 0.707]], "relaxed_in": "HSE06+D3", "starting_structure": "a measured one from the Crystallography Open Database"}, "notes_on_the_results": {"notes": ["Electronic permittivity ε∞, with the ions held: 2.81 in the plane of a and b and 2.95 along c, with a mean of 2.85. Well below the gap and above the vibrations, the mean gives a refractive index of 1.689, and the birefringence is 0.041, with the higher index for a field along c.", "Born charges in e, as means over directions: Na +1.28, I +3.82 (principal values +3.49, +3.49 and +4.46), O −1.28 (principal values −1.69, −1.13 and −1.01).", "Static permittivity, with the ions free and the cell held: 7.77 in the plane of a and b and 8.14 along c, with a mean of 7.89. Of the 5.04 that the ions add to the mean, 1.88 comes from the vibration at 129 cm⁻¹ (kinetic energy 84% O and 16% Na), 1.13 from that at 230 cm⁻¹ (85% O and 14% I) and 0.69 from that at 170 cm⁻¹ (73% Na and 19% O). The polar vibrations' mean frequency, weighted by what each adds and taken over inverse squares, is 163 cm⁻¹.", "Optical vibrations at Γ, without the longitudinal shift, run from 98 to 882 cm⁻¹, and number 33. The lowest one's kinetic energy is 69% I, 17% O and 14% Na, and the highest one's 84% O and 16% I. With the field that a long polar wave brings, the highest frequency in any direction is 906 cm⁻¹."]}, "run_times": {"this_calculation": ["Our DFT code, HSE06+D3 DFPT Γ-point phonons with their ground state (12 atoms, 32 k-points): 5.0 min on 16 vCPUs (AMD EPYC).", "Our DFT code, r²SCAN DFPT Γ-point phonons with their ground state, 2 runs (12 atoms): 31 s (32 k-points) and 70 s (5×5×5 k-mesh) on 16 vCPUs (AMD EPYC).", "Our DFT code, HSE06 single point (12 atoms, 32 k-points): 13 s on 16 vCPUs (AMD EPYC).", "Our DFT code, HSE06 DFPT permittivity and Born charges with their ground state (12 atoms, 32 k-points): 2.0 min on 16 vCPUs (AMD EPYC).", "Together these used 2.4 vCPU-hours."]}}